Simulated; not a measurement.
{"formula": "TiO2", "space_group": "C2/m", "property": "spin–orbit splittings at the band edges", "method": {"name": "r²SCAN with spin–orbit coupling", "program": "dft", "known_error": "In our tests on 11 semiconductors with no atom heavier than tellurium, r²SCAN's split-off energies were typically 5% under the measured ones (in Carrier and Wei, arXiv:cond-mat/0403409), while its gaps are usually too narrow, and its spin splittings have had only one test against measurement (Sakano et al., arXiv:1205.3005)."}, "notes": ["The bands, and so the gap, were made self-consistent with spin–orbit coupling, with no atom moved.", "The crystal has an inversion, which with time reversal keeps every level twofold, so no band's spins are split.", "Coordinates of k are in the reciprocal axes of the conventional cell.", "The remaining notes are on the crystal's structure and ground state.", "A crystal with this formula and space group has been made, but this one began from another, predicted structure, and needn't have the same arrangement of atoms.", "The gap in r²SCAN is typically 20 to 30% too narrow, by our tests."], "structure": {"cell": {"a": 14.162, "b": 2.963, "c": 4.703, "beta": 91.51}, "sites": [["Ti", "2a", 0, 0, 0], ["Ti", "4i", 0.3418, 0, 0.484], ["O", "4i", 0.0981, 0, 0.3046], ["O", "4i", 0.2246, 0, 0.7008], ["O", "4i", 0.4367, 0, 0.1878]], "relaxed_in": "r²SCAN", "starting_structure": "a calculated one from the Materials Project"}, "values": {"r²SCAN_gap_without_the_coupling_eV": 2.63, "r²SCAN_gap_with_the_coupling_eV": 2.63, "valence_top_at": "near k = (0.5, 0, −0.04)", "conduction_bottom_at": "Γ", "valence_spin_splitting_meV": 0, "valence_spin_splitting_coefficient_α_eV_Å": 0, "conduction_spin_splitting_meV": 0, "conduction_spin_splitting_coefficient_α_eV_Å": 0}, "measured": ["Measured on TiO2 (phase not stated): band gap 3.2 eV.", "Measured on TiO2 (anatase, I41/amd): band gap 3.2 eV.", "Measured on TiO2 (phase not stated): band gap 3.03 eV (0 K, direct)."], "ground_state": {"method": "r²SCAN", "program": "dft", "energy_above_hull_meV_per_atom": 48, "magnetic_order": "none"}, "notes_on_the_results": {"notes": ["Without the coupling, neither edge is a threefold level that lies clear of the other bands, so no split-off energy is given.", "The remaining notes are on the crystal's structure and ground state.", "The crystal lies 48 meV per atom above another structure of this formula, a measured one (COD 7206075) in space group I4_1/amd.", "Another structure of this formula, a measured one (COD 9001681) in space group P4_2/mnm, lies 34 meV per atom below the crystal."]}, "run_times": {"this_property": ["r²SCAN+SOC single point with band energies (9 atoms, 135 k-points, with a search for the band edges over many further k-points): 7 s on 16 vCPUs (AMD EPYC)."]}}